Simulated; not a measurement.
{"formula": "HoPdTl", "space_group": "P-62m", "property": "relaxed structure and formation energy", "method": {"name": "r²SCAN", "program": "our DFT code", "known_error": "On compounds of trivalent lanthanides with 4f in the core in our tests, it missed measured volumes by 1.5% and five formation enthalpies by 0.1 eV per atom on average. Its competing phases and elements may have used one too. Put on one zero, their energies agreed within 0.13 meV per atom in nine of ten, but about one magnetic run in fifty ended in another state."}, "notes": ["The values with spin–orbit coupling rest on a further run, with no atom moved. All the others leave it out. In our tests on six compounds, our DFT code and VASP differed by 0.01 eV per atom on average in the coupling's effect on the formation energy. The coupling's change in the states at the Fermi level is from a coarse mesh of k-points, which in our tests left it up to 0.06 per eV per atom off.", "The hull is built from a list of measured and predicted phases of these elements, in the same method. Most of those were relaxed by a learned potential and then loosely by DFT, which in a few left the potential's cell as it was.", "The states at the Fermi level are averaged over about 0.1 eV.", "A label such as Pd1 counts that element's sites, in the structure's order.", "Ho is calculated as trivalent, with its 4f electrons held in the core, so their moment and levels are left out. Its PAW file is pslibrary's, regenerated with an added f projector that was set by agreement with VASP.", "Holding 4f in the core leaves false steps in formation energy from one lanthanide to the next. The energy above the hull mostly cancels these steps. A frozen 4f shell overstates the lanthanides' contraction. In our r²SCAN tests against measured cells, insulators' volumes were typically 2% too large with Pr or Nd and 1 to 2% too small with Dy to Tm, against 0.5% too large with Y, La or Lu.", "Its values with spin–orbit coupling are our DFT code's without it, plus the changes that VASP finds in r²SCAN, since our DFT code can't add it with our PAW files that hold 4f electrons in the core."], "caution": "Some of these results are doubtful; see the notes after them.", "structure": {"cell": {"a": 7.804, "c": 3.706}, "sites": [["Ho", "3f", 0.4017, 0, 0], ["Pd", "1a", 0, 0, 0], ["Pd", "2d", "1/3", "2/3", 0.5], ["Tl", "3g", 0.7302, 0, 0.5]], "relaxed_in": "r²SCAN", "before_relaxation": {"source": "a measured one from the Crystallography Open Database", "space_group": "P-62m", "cell": {"a": 7.727, "c": 3.722}, "sites": [["Ho", "3f", 0.415, 0, 0], ["Pd", "1a", 0, 0, 0], ["Pd", "2d", "1/3", "2/3", 0.5], ["Tl", "3g", 0.755, 0, 0.5]]}}, "values": {"formation_energy_eV_per_atom": -0.735, "energy_above_hull_meV_per_atom": 0, "band_gap_eV": 0.0, "states_at_fermi_level_per_eV_per_atom": 0.75, "unenhanced_sommerfeld_coefficient_mJ_per_K2_per_mol_of_atoms": 1.76, "density_g_per_cm3": 12.12, "volume_Å3_per_atom": 21.72, "magnetic_order_without_4f_moments": "none", "formation_energy_with_spin_orbit_eV_per_atom": -0.755, "band_gap_with_spin_orbit_eV": 0.0, "states_at_fermi_level_with_spin_orbit_per_eV_per_atom": 0.71, "dimensions_of_bonding": 3, "is_polar": false, "nearest_neighbours_Å": {"Pd–Tl": 2.8, "Ho–Pd": 3.02}, "neighbours": {"Ho": "5 Pd (4 at 3.02 and 1 at 3.14 Å), 6 Tl (2 at 3.16 and 4 at 3.33 Å) and 2 Ho at 3.71 Å", "Pd1": "6 Tl at 2.80 Å and 3 Ho at 3.14 Å", "Pd2": "3 Tl at 2.88 Å and 6 Ho at 3.02 Å", "Tl": "4 Pd (2 at 2.80 and 2 at 2.88 Å) and 6 Ho (2 at 3.16 and 4 at 3.33 Å)"}, "shortest_distances_of_other_pairs_Å": {"Tl–Tl": 3.65, "Pd–Pd": 3.71}, "lowest_mixture_of_other_formulas": [{"formula": "Ho2Pd2Tl", "space_group": "P4/mbm", "share_of_atoms": 0.833, "formation_energy_eV_per_atom": -0.87, "structure_is_by_analogy": true}, {"formula": "Tl", "share_of_atoms": 0.167}], "energy_above_that_mixture_meV_per_atom": -10}, "measured": ["Measured at an unlisted temperature: a = 7.727 Å and c = 3.722 Å (Zeitschrift für Metallkunde 65, 40, 1974; COD 1523617). The relaxed volume is 1.6% larger. In the measured cell, the relaxed fractional coordinates put every atom within 0.20 Å of its measured place. One Tl atom's 2 nearest Tl in the measured crystal lie at a mean of 3.28 Å, and in the relaxed one the same atoms lie at a mean of 3.65 Å. One Pd atom's 6 nearest Tl in the measured crystal lie at a mean of 2.65 Å, and in the relaxed one the same atoms lie at a mean of 2.80 Å. Either the calculation or the measurement may be at fault, since published coordinates are often much less sure than the cell.", "Measured: volume 21.38 Å³/atom (diffraction)."], "notes_on_the_results": {"notes": ["DFT reaches this structure both by itself and after a learned potential has taken the relaxation's first steps. No distortion of lower symmetry was looked for, except any that an order of spins or orbitals brings, so the crystal may be unstable against one.", "The formation energy is relative to hcp Ho (taken without spin, though weak 5d moments would lower it by about 20 meV per atom), fcc Pd (ferromagnetic in r²SCAN, unlike the real metal; the moments lower it by about 10 meV per atom) and hcp Tl.", "Learned potentials relaxed some other structures of this formula and put them higher, and DFT didn't calculate them, so one may still be lower. The nearest is in space group Pnma, and is estimated to lie about 50 meV per atom higher.", "The relaxed crystal is itself among the listed phases, one from the Materials Project, and the Materials Project or the COD lists a sample in its space group.", "No lower state came from starting with parallel or opposed spins."]}, "run_times": {"relaxation_and_ground_state": ["Our DFT code, r²SCAN single point, 9 runs (9 atoms): from 9 s (250 k-points, light settings) to 41 s (686 k-points) on 4 vCPUs (AMD EPYC), summing to 3.4 min.", "Our DFT code, r²SCAN single point, 4 runs (18 atoms, spin-polarised, light settings): from 17 s (5×5×5 k-mesh) to 40 s (180 k-points) on 16 vCPUs (AMD EPYC), summing to 1.9 min.", "Our DFT code, r²SCAN relaxation, 2 runs (9 atoms): 14 s (112 k-points, 5 steps) and 19 s (250 k-points, 6 steps) on 4 vCPUs (AMD EPYC).", "Our DFT code, r²SCAN relaxation (9 atoms, 686 k-points, 5 steps): 18 s on 16 vCPUs (AMD EPYC).", "Our DFT code, r²SCAN single point with band energies (9 atoms, 275 k-points, bands at 132 k-points): 14 s on 16 vCPUs (AMD EPYC)."]}}